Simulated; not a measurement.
{"formula": "Mn2PtS6", "space_group": "C2/m", "property": "electric field gradients and quadrupole couplings", "method": {"name": "r²SCAN+rVV10", "program": "dft", "known_error": "In our tests on 74 crystals, none a known magnet or with a U, 83 quadrupole couplings lay typically 10% from the measured ones, but small ones can be far off, and in four salts with nearly degenerate d orbitals Fe's Mössbauer splittings were mostly 1.6 to 3 times too large."}, "notes": ["The gradients are for atoms at rest. Vzz is the tensor's principal value of largest size. A coupling is the size of eQVzz/h, for the isotope's tabulated quadrupole moment Q (Stone, IAEA, INDC(NDS)-0833, 2021). A site's number counts its element's sites in the structure's order.", "Spin–orbit coupling is left out, which can move the gradients at and beside Pt. In our tests it moved some heavy elements' by next to nothing, and Bi's in Bi₂Se₃ by over half.", "The gradients are those of the magnetic state, whose order, uneven filling of the orbitals or slight distortion can give a site a gradient or an asymmetry that the structure's symmetry forbids. Where it makes a site's atoms differ, the largest is given. An NQR line leaves out the hyperfine field of that order, which would split it.", "The remaining notes are on the crystal's structure and ground state.", "Without a U, the gap in r²SCAN+rVV10 of a compound with moments on an open d shell can be several times too narrow.", "r²SCAN+rVV10 can choose the wrong magnetic order, or give one to a crystal that really has none."], "structure": {"cell": {"a": 15.04, "b": 3.42, "c": 6.907, "beta": 104.62}, "sites": [["Mn", "4i", 0.3313, 0, 0.6645], ["Pt", "2a", 0, 0, 0], ["S", "4i", 0.1639, 0, 0.0993], ["S", "4i", 0.1709, 0, 0.5698], ["S", "4i", 0.4925, 0, 0.7578]], "relaxed_in": "r²SCAN+rVV10", "starting_structure": "a calculated one from the Alexandria database"}, "values": {"sites": {"Mn": {"Vzz_1e21_V_per_m2": 0.6, "asymmetry": 0.17, "Vzz_axis": "at 51° to its shortest bond (to S)", "isotope": "55Mn", "quadrupole_coupling_size_MHz": 4.79, "highest_NQR_line_MHz": 1.43}, "Pt": {"Vzz_1e21_V_per_m2": null}, "S1": {"Vzz_1e21_V_per_m2": 6.47, "asymmetry": 0.54, "isotope": "33S", "quadrupole_coupling_size_MHz": 10.9, "highest_NQR_line_MHz": 5.69}, "S2": {"Vzz_1e21_V_per_m2": -1.91, "asymmetry": 0.3, "isotope": "33S", "quadrupole_coupling_size_MHz": 3.2, "highest_NQR_line_MHz": 1.62}, "S3": {"Vzz_1e21_V_per_m2": -6.86, "asymmetry": 0.47, "isotope": "33S", "quadrupole_coupling_size_MHz": 11.5, "highest_NQR_line_MHz": 5.96}}}, "ground_state": {"method": "r²SCAN+rVV10", "program": "dft", "energy_above_hull_meV_per_atom": 20, "magnetic_order": "antiferromagnetic"}, "notes_on_the_results": {"notes": ["In 10²¹ V/m², Vzz comes out as −4.28 (asymmetry 0.77) at Pt. That isn't given as a value, since it's what is left of large parts that cancel, on which our codes have disagreed.", "By Löwdin's projections, Mn's d orbitals hold 5.38 electrons, and dxy + dx²−y² − (dxz + dyz)/2 − dz² is +0.01, with z along the axis of Vzz. These counts move charge from anions to cations, so they compare only between sites with like neighbours, and to about 0.03 electron. A positive imbalance makes Vzz more positive, but uneven p orbitals, which aren't counted, often outweigh it."]}, "run_times": {"this_property": ["r²SCAN+rVV10 single point with electric field gradients (18 atoms, 144 k-points, spin-polarised): 27 s on 16 vCPUs (AMD EPYC).", "r²SCAN+rVV10 single point (18 atoms, 144 k-points, spin-polarised): 28 s on 16 vCPUs (AMD EPYC).", "Together these used 15 vCPU-minutes."]}}